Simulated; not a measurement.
{"material": "amorphous Si₃₆C₂₆N₂₆H₁₂ at 2.905 g/cm³", "family": "covalent amorphous films", "design": {"base": "Si", "second": "C", "second_percent": 26, "third": "N", "third_percent": 26, "fourth": "H", "fourth_percent": 12, "packing": 105}, "nominal_atomic_percent": {"C": 26.0, "H": 12.0, "N": 26.0, "Si": 36.0}, "method": "One cell of this glass, which learned potentials quenched from the melt and DFT then relaxed. One cell's values scatter about the glass's. Springs hindered gas molecules from forming while it was hot, and where there is Si they also hinder any O from bonding to C or H. The density is an input. So fast a quench leaves far more dangling bonds than a real film has, and the composition may really crystallise or unmix. VASP then calculated the cells in r²SCAN+rVV10 at one k-point, without spin. A cell counts as relaxed if no force is over 0.15 eV/Å. A learned potential proposes how the ions follow a strain or a field, and directions in which it slides are pinned. That can leave one cell's modulus a fifth too high. The moduli are Voigt's averages, an upper bound. Neighbours are counted within 0.4 Å of the sum of their covalent radii but not across four-membered rings, and their means are over the atoms other than hydrogen. The mean bond length averages each kind of bond's median, and leaves out bonds to hydrogen. The formation energy is from the elements' crystals and molecules, whose runs had their own cutoff and k-meshes, with no correction. The electrons' responses are plain r²SCAN's. The spectrum is of independent electrons on a finer mesh, with the empty bands raised by HSE06's shift. The index is at 633 nm, from ε∞ in a finite field, with that spectrum's dispersion. A defect's absorption can pull a cell's index below √ε∞.", "check_against_measurements": {"summary": "Against measurements on deposited films, at their measured densities, this method's mean error, and its root-mean-square error in a change, were: Young's modulus 15% high and 31% (9 cases, and 4 with no value); index 31% high and 76% (10 cases, and 7 with no value); dielectric constant κ 4% low and 23% (13 cases, and 1 with no value). Over amorphous materials of all sorts, they were 1% high and 2% for 50 bond lengths, and 1% high and 13% for 53 coordination numbers. The index did no better than predicting no change. No formation energy or thermal conductivity was compared.", "properties": {"Young's modulus": {"bar": "missed, with an error in a change of 31%, against a bar of 22% and 143% for predicting no change", "least_change_taken_as_resolved": "37%"}, "dielectric constant κ": {"bar": "missed, with an error in a change of 23%, against a bar of 15% and 40% for predicting no change", "least_change_taken_as_resolved": "27%"}, "mean bond length": {"bar": "missed, with an error in a change of 2.7% among films, against a bar of 2% and 22% for predicting no change", "least_change_taken_as_resolved": "4%"}, "mean coordination number": {"bar": "missed, with an error in a change of 13% (15% among films), against a bar of 10% and 69% for predicting no change", "least_change_taken_as_resolved": "17%"}}, "failed": {"refractive index": "an error in a change of 76%, against a bar of 3.5% and 18% for predicting no change"}}, "atoms_in_the_cell": {"C": 29, "H": 13, "N": 29, "Si": 40}, "density_g_per_cm3": 2.905, "youngs_modulus_gpa": 283.589, "mean_coordination": 3.684, "mean_bond_length_angstrom": 1.793, "formation_energy_ev_per_atom": -0.387, "pressure_gpa": 1.654, "bulk_modulus_gpa": 181.809, "shear_modulus_gpa": 114.348, "failures": [], "structure_from_the_learned_potential": {"cubic_cell_side_angstrom": 10.263, "positions_angstrom": {"C": [[4.563, 3.276, 0.087], [5.681, 6.187, 4.64], [3.305, 0.8, 0.174], [8.655, 3.157, 4.258], [7.536, 2.801, 1.43], [8.255, 6.89, 5.471], [2.445, 8.464, 9.417], [7.57, 8.134, 3.347], [1.824, 0.747, 10.099], [5.133, 1.127, 2.336], [3.046, 8.706, 2.075], [3.531, 3.688, 3.786], [2.361, 3.184, 7.188], [7.085, 4.984, 9.702], [8.262, 9.269, 3.063], [2.962, 3.475, 2.306], [9.258, 7.79, 6.333], [4.615, 5.15, 8.07], [7.075, 6.474, 10.135], [1.334, 9.484, 9.658], [5.829, 5.103, 2.032], [4.219, 6.185, 8.878], [2.707, 1.842, 7.893], [8.219, 6.875, 3.862], [4.694, 6.063, 1.485], [1.479, 1.541, 8.782], [7.342, 3.89, 4.408], [7.772, 0.409, 3.0], [1.411, 9.495, 6.774]], "H": [[0.962, 2.464, 8.99], [6.497, 3.25, 4.162], [5.307, 4.369, 2.672], [8.569, 5.861, 5.67], [3.4, 9.493, 2.758], [9.327, 9.151, 3.006], [1.771, 2.966, 6.309], [4.798, 0.084, 2.267], [2.625, 3.772, 4.393], [7.18, 4.136, 5.456], [9.216, 6.731, 3.467], [1.707, 3.77, 7.836], [7.387, 6.621, 0.927]], "N": [[4.852, 2.737, 6.149], [9.517, 5.267, 0.513], [10.057, 0.455, 5.093], [2.984, 6.478, 4.035], [9.291, 7.848, 9.231], [1.711, 6.684, 7.623], [1.084, 0.281, 2.706], [0.538, 5.388, 5.467], [0.779, 5.304, 2.802], [7.267, 1.194, 5.904], [2.017, 5.567, 0.282], [2.835, 0.997, 4.97], [5.381, 1.471, 3.743], [9.07, 2.646, 9.339], [10.225, 2.679, 1.669], [5.456, 1.085, 8.262], [5.843, 9.305, 5.038], [6.817, 9.019, 7.883], [9.352, 5.297, 7.993], [7.135, 3.392, 7.524], [9.525, 0.181, 0.606], [9.703, 2.878, 6.583], [9.124, 0.087, 8.127], [0.34, 7.769, 1.451], [3.958, 9.108, 6.935], [7.113, 0.457, 10.184], [5.178, 8.797, 10.145], [0.852, 8.066, 4.135], [0.954, 2.81, 4.182]], "Si": [[1.16, 3.606, 2.673], [3.857, 4.15, 6.709], [1.215, 1.109, 4.266], [6.066, 9.923, 9.121], [4.142, 2.179, 4.666], [0.592, 0.068, 8.144], [1.295, 8.76, 2.596], [0.147, 6.28, 6.961], [8.653, 0.946, 9.578], [2.929, 0.312, 6.566], [6.44, 4.901, 8.007], [5.787, 7.975, 3.904], [2.441, 6.604, 9.229], [4.054, 5.3, 4.702], [8.631, 2.197, 2.741], [3.954, 7.27, 2.76], [6.207, 2.058, 6.991], [6.96, 5.473, 3.527], [5.356, 7.036, 10.142], [3.886, 2.101, 1.378], [6.83, 1.068, 1.495], [1.279, 6.322, 4.167], [0.601, 1.035, 1.227], [8.839, 3.575, 7.878], [6.574, 0.483, 4.482], [6.504, 6.559, 6.259], [3.586, 9.24, 0.346], [10.144, 3.786, 5.146], [8.728, 6.148, 9.461], [0.179, 9.0, 5.486], [0.604, 6.031, 1.251], [5.625, 8.638, 6.633], [8.968, 3.596, 0.513], [4.143, 1.86, 9.101], [10.116, 8.804, 0.146], [8.882, 1.698, 5.564], [2.528, 8.295, 7.552], [8.526, 8.704, 7.876], [3.469, 4.72, 0.912], [6.259, 3.926, 0.662]]}}, "structure_relaxed_by_dft": {"cubic_cell_side_angstrom": 10.263, "positions_angstrom": {"C": [[4.5, 3.272, 0.087], [5.679, 6.194, 4.667], [3.328, 0.771, 0.167], [8.681, 3.168, 4.224], [7.498, 2.829, 1.422], [8.24, 6.893, 5.478], [2.46, 8.45, 9.433], [7.578, 8.149, 3.331], [1.832, 0.736, 10.097], [5.141, 1.115, 2.338], [3.057, 8.691, 2.076], [3.523, 3.687, 3.806], [2.35, 3.175, 7.19], [7.082, 4.871, 9.763], [8.285, 9.276, 3.039], [2.965, 3.466, 2.328], [9.252, 7.792, 6.328], [4.618, 5.121, 8.077], [7.098, 6.399, 10.129], [1.35, 9.479, 9.666], [5.774, 5.119, 2.069], [4.23, 6.184, 8.868], [2.7, 1.842, 7.897], [8.214, 6.885, 3.864], [4.67, 6.072, 1.475], [1.488, 1.558, 8.814], [7.355, 3.876, 4.392], [7.808, 0.433, 2.987], [1.4, 9.496, 6.779]], "H": [[0.973, 2.484, 9.039], [6.511, 3.23, 4.143], [5.243, 4.429, 2.753], [8.562, 5.858, 5.663], [3.417, 9.475, 2.761], [9.355, 9.159, 3.0], [1.762, 2.969, 6.306], [4.817, 0.067, 2.278], [2.616, 3.77, 4.435], [7.202, 4.126, 5.444], [9.212, 6.722, 3.471], [1.712, 3.779, 7.842], [7.394, 6.568, 0.922]], "N": [[4.849, 2.732, 6.15], [9.494, 5.303, 0.483], [10.061, 0.446, 5.083], [2.991, 6.46, 4.029], [9.277, 7.903, 9.229], [1.689, 6.69, 7.632], [1.106, 0.245, 2.717], [0.54, 5.39, 5.463], [0.778, 5.281, 2.798], [7.289, 1.202, 5.895], [1.993, 5.543, 0.279], [2.837, 0.992, 4.969], [5.394, 1.471, 3.75], [9.026, 2.672, 9.319], [0.007, 2.59, 1.744], [5.473, 1.075, 8.249], [5.882, 9.297, 5.042], [6.823, 9.025, 7.871], [9.319, 5.32, 7.98], [7.14, 3.401, 7.487], [9.544, 0.181, 0.606], [9.718, 2.881, 6.568], [9.13, 0.117, 8.133], [0.358, 7.75, 1.448], [3.95, 9.108, 6.929], [7.12, 0.456, 10.191], [5.213, 8.773, 10.15], [0.87, 8.048, 4.143], [0.981, 2.808, 4.211]], "Si": [[1.144, 3.562, 2.674], [3.847, 4.132, 6.721], [1.217, 1.101, 4.259], [6.084, 9.921, 9.128], [4.142, 2.17, 4.66], [0.599, 0.082, 8.161], [1.31, 8.746, 2.599], [0.14, 6.287, 6.942], [8.664, 0.971, 9.595], [2.915, 0.309, 6.56], [6.443, 4.874, 8.025], [5.796, 7.977, 3.897], [2.438, 6.594, 9.236], [4.067, 5.288, 4.7], [8.706, 2.259, 2.665], [3.952, 7.263, 2.758], [6.215, 2.052, 6.975], [6.952, 5.469, 3.535], [5.371, 7.012, 10.134], [3.866, 2.075, 1.389], [6.849, 1.074, 1.501], [1.277, 6.307, 4.154], [0.626, 1.03, 1.248], [8.853, 3.572, 7.837], [6.611, 0.488, 4.468], [6.503, 6.564, 6.277], [3.608, 9.22, 0.362], [10.154, 3.788, 5.132], [8.772, 6.245, 9.436], [0.179, 8.995, 5.482], [0.581, 6.006, 1.253], [5.616, 8.645, 6.638], [8.586, 3.813, 0.274], [4.143, 1.846, 9.091], [10.126, 8.814, 0.165], [8.902, 1.7, 5.532], [2.516, 8.302, 7.565], [8.535, 8.75, 7.852], [3.433, 4.709, 0.922], [6.134, 3.898, 0.744]]}}, "run_times": ["melt and quenches on learned NEPs in LAMMPS, and an anneal on PET-MAD-S 1.6, 6 runs (105 to 111 atoms): 3,077 to 5,247 s each on 4 vCPUs (AMD EPYC, Intel Xeon).", "r²SCAN+rVV10 relaxation in VASP, 6 runs (105 to 111 atoms): 258 to 2,140 s each on 16 vCPUs (AMD EPYC, Intel Xeon).", "r²SCAN response to a field in VASP, with no result, 2 runs: 71 to 163 s each on 16 vCPUs (AMD EPYC).", "r²SCAN+rVV10 elastic constants in VASP, 6 runs (105 to 111 atoms): 693 to 1,879 s each on 16 vCPUs (AMD EPYC).", "HSE06 levels in VASP, 4 runs (109 to 111 atoms): 90 to 592 s each on 16 vCPUs (AMD EPYC, Intel Xeon).", "r²SCAN optical spectrum in VASP, 4 runs (109 to 111 atoms): 359 to 468 s each on 16 vCPUs (AMD EPYC, Intel Xeon).", "r²SCAN response to a field in VASP, 2 runs (109 to 111 atoms): 831 to 1,245 s each on 16 vCPUs (AMD EPYC).", "r²SCAN+rVV10 force constants in VASP, 2 runs (109 to 111 atoms): 754 to 995 s each on 16 vCPUs (AMD EPYC)."]}